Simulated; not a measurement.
{"formula": "Rb3BiO3", "space_group": "P2_13", "property": "phonon spectrum", "method": {"name": "harmonic phonons by finite displacements in r²SCAN", "program": "The DFT code for the forces and phonopy 4.13 for the interpolation, with our own scripts for the force constants and sums", "known_error": "In our tests of r²SCAN on insulators without moments, the highest optical frequency at Γ, without any longitudinal shift, was typically 1.3% from the measured one (91 crystals) and the entropy at 298 K 1.2% (62), with nine in ten within about 6 and 4%, but one soft polar mode was 30% too low."}, "notes": ["The force constants are from frozen waves at 4 distinct wavevectors, on a superlattice that is at least 17 Å across.", "The LO–TO splitting is from Born charges and ε∞ found by perturbation theory with r²SCAN.", "The optical frequencies at Γ are without the shift of the longitudinal modes.", "The sums over the modes are given whether or not the crystal survives to each temperature, and leave out anharmonicity and thermal expansion.", "An instability between the calculated wavevectors could be missed, as could a weak one to a uniform strain.", "The Debye temperature is that of a Debye spectrum with the same mean frequency, and can lie far from the usual one, which rests on the sound waves.", "The dispersion's lines are in the reciprocal axes of the conventional cell, and run from Γ up to the wave that doubles the primitive cell. A point with * is interpolated, which is least sure for the lowest branches, and can make a real mode imaginary. At ζ = 0 the longitudinal modes have their shift for that direction.", "The vibrations are calculated without spin–orbit coupling, which can shift them with such heavy atoms."], "caution": "The crystal's structure or ground state is in some doubt; see the notes after the results.", "values": {"has_imaginary_modes": false, "highest_frequency_cm-1": 609, "optical_frequencies_at_gamma_cm-1": [39, 39, 46, 46, 46, 50, 51, 51, 51, 64, 64, 64, 64, 64, 64, 67, 67, 67, 75, 75, 75, 77, 77, 86, 86, 86, 86, 86, 86, 86, 97, 97, 97, 99, 99, 99, 111, 111, 111, 112, 114, 114, 117, 117, 117, 145, 145, 145, 148, 148, 155, 155, 155, 160, 163, 163, 163, 253, 253, 254, 254, 254, 265, 289, 289, 289, 291, 291, 291, 519, 519, 529, 529, 529, 542, 542, 542, 594, 600, 600, 600], "highest_longitudinal_frequency_at_gamma_cm-1": 609, "frequencies_at_zone_boundary_cm-1": {"X": [25, 25, 27, 27, 37, 37, 48, 48, 52, 52, 54, 54, 65, 65, 67, 67, 68, 68, 71, 71, 73, 73, 74, 74, 78, 78, 80, 80, 85, 85, 86, 86, 90, 90, 101, 101, 103, 103, 104, 104, 109, 109, 111, 111, 111, 111, 121, 121, 146, 146, 149, 149, 152, 152, 157, 157, 161, 161, 168, 168, 253, 253, 254, 254, 263, 263, 285, 285, 292, 292, 301, 301, 520, 520, 525, 525, 539, 539, 556, 556, 601, 601, 606, 606], "M": [27, 27, 27, 27, 41, 41, 46, 46, 54, 54, 56, 56, 65, 65, 66, 66, 70, 70, 71, 71, 75, 75, 75, 75, 80, 80, 82, 82, 88, 88, 88, 88, 92, 92, 94, 94, 102, 102, 102, 102, 104, 104, 108, 108, 114, 114, 122, 122, 142, 142, 149, 149, 154, 154, 155, 155, 158, 158, 168, 168, 254, 254, 254, 254, 261, 261, 289, 289, 293, 293, 300, 300, 521, 521, 521, 521, 541, 541, 552, 552, 605, 605, 607, 607], "R": [38, 38, 38, 38, 41, 41, 41, 41, 52, 52, 52, 52, 66, 66, 66, 66, 69, 69, 69, 69, 79, 79, 79, 79, 84, 84, 84, 84, 88, 88, 88, 88, 90, 90, 90, 90, 102, 102, 102, 102, 104, 104, 104, 104, 120, 120, 120, 120, 143, 143, 143, 143, 153, 153, 153, 153, 161, 161, 161, 161, 253, 253, 253, 253, 274, 274, 274, 274, 300, 300, 300, 300, 519, 519, 519, 519, 546, 546, 546, 546, 608, 608, 608, 608]}, "dispersion_cm-1": {"(ζ, 0, 0)": {"ζ = 0": [0, 0, 0, 39, 39, 46, 46, 47, 50, 51, 51, 51, 64, 64, 64, 64, 64, 64, 67, 67, 68, 75, 75, 75, 77, 77, 86, 86, 86, 86, 86, 86, 88, 97, 97, 97, 99, 99, 104, 111, 111, 112, 114, 114, 114, 117, 117, 118, 145, 145, 148, 148, 153, 155, 155, 160, 161, 163, 163, 172, 253, 253, 254, 254, 265, 267, 289, 289, 291, 291, 291, 300, 519, 519, 529, 529, 538, 542, 542, 570, 594, 600, 600, 609], "ζ = 1/4*": [13, 14, 22, 34, 38, 42, 45, 49, 50, 53, 53, 54, 64, 64, 65, 66, 66, 66, 67, 69, 71, 74, 74, 76, 77, 79, 81, 82, 83, 84, 88, 88, 90, 94, 98, 98, 101, 101, 102, 109, 110, 110, 112, 113, 114, 114, 119, 119, 145, 147, 148, 148, 153, 154, 156, 158, 161, 162, 165, 171, 253, 254, 254, 254, 260, 276, 277, 289, 291, 292, 299, 300, 519, 521, 524, 528, 538, 541, 547, 565, 598, 600, 603, 608], "ζ = 1/2": [25, 25, 27, 27, 37, 37, 48, 48, 52, 52, 54, 54, 65, 65, 67, 67, 68, 68, 71, 71, 73, 73, 74, 74, 78, 78, 80, 80, 85, 85, 86, 86, 90, 90, 101, 101, 103, 103, 104, 104, 109, 109, 111, 111, 111, 111, 121, 121, 146, 146, 149, 149, 152, 152, 157, 157, 161, 161, 168, 168, 253, 253, 254, 254, 263, 263, 285, 285, 292, 292, 301, 301, 520, 520, 525, 525, 539, 539, 556, 556, 601, 601, 606, 606]}, "(ζ, ζ, 0)": {"ζ = 0": [0, 0, 0, 39, 39, 46, 46, 47, 50, 51, 51, 51, 64, 64, 64, 64, 64, 64, 67, 67, 68, 75, 75, 75, 77, 77, 86, 86, 86, 86, 86, 86, 88, 97, 97, 97, 99, 99, 104, 111, 111, 112, 114, 114, 114, 117, 117, 118, 145, 145, 148, 148, 153, 155, 155, 160, 161, 163, 163, 172, 253, 253, 254, 254, 265, 267, 289, 289, 291, 291, 291, 300, 519, 519, 529, 529, 538, 542, 542, 570, 594, 600, 600, 609], "ζ = 1/4*": [16, 18, 31, 32, 35, 43, 44, 49, 50, 53, 54, 55, 64, 64, 65, 66, 68, 69, 69, 70, 72, 73, 75, 77, 77, 79, 80, 82, 83, 85, 87, 89, 91, 94, 95, 99, 100, 102, 103, 106, 107, 109, 110, 111, 113, 116, 120, 121, 143, 146, 149, 150, 152, 155, 156, 156, 160, 160, 166, 171, 253, 254, 254, 254, 259, 271, 282, 290, 291, 292, 299, 301, 520, 521, 523, 526, 538, 541, 548, 562, 600, 602, 604, 608], "ζ = 1/2": [27, 27, 27, 27, 41, 41, 46, 46, 54, 54, 56, 56, 65, 65, 66, 66, 70, 70, 71, 71, 75, 75, 75, 75, 80, 80, 82, 82, 88, 88, 88, 88, 92, 92, 94, 94, 102, 102, 102, 102, 104, 104, 108, 108, 114, 114, 122, 122, 142, 142, 149, 149, 154, 154, 155, 155, 158, 158, 168, 168, 254, 254, 254, 254, 261, 261, 289, 289, 293, 293, 300, 300, 521, 521, 521, 521, 541, 541, 552, 552, 605, 605, 607, 607]}, "(ζ, ζ, ζ)": {"ζ = 0": [0, 0, 0, 39, 39, 46, 46, 47, 50, 51, 51, 51, 64, 64, 64, 64, 64, 64, 67, 67, 68, 75, 75, 75, 77, 77, 86, 86, 86, 86, 86, 86, 88, 97, 97, 97, 99, 99, 104, 111, 111, 112, 114, 114, 114, 117, 117, 118, 145, 145, 148, 148, 153, 155, 155, 160, 161, 163, 163, 172, 253, 253, 254, 254, 265, 267, 289, 289, 291, 291, 291, 300, 519, 519, 529, 529, 538, 542, 542, 570, 594, 600, 600, 609], "ζ = 1/4*": [21, 21, 28, 35, 39, 42, 44, 50, 51, 52, 53, 56, 64, 64, 67, 67, 69, 70, 71, 71, 72, 75, 76, 77, 78, 80, 81, 81, 84, 85, 87, 91, 91, 94, 94, 96, 101, 102, 103, 105, 106, 107, 108, 111, 114, 115, 119, 122, 142, 146, 147, 150, 152, 154, 156, 156, 159, 162, 163, 171, 253, 253, 254, 254, 260, 269, 285, 289, 289, 293, 300, 302, 520, 521, 522, 524, 541, 541, 547, 559, 603, 603, 605, 608], "ζ = 1/2": [38, 38, 38, 38, 41, 41, 41, 41, 52, 52, 52, 52, 66, 66, 66, 66, 69, 69, 69, 69, 79, 79, 79, 79, 84, 84, 84, 84, 88, 88, 88, 88, 90, 90, 90, 90, 102, 102, 102, 102, 104, 104, 104, 104, 120, 120, 120, 120, 143, 143, 143, 143, 153, 153, 153, 153, 161, 161, 161, 161, 253, 253, 253, 253, 274, 274, 274, 274, 300, 300, 300, 300, 519, 519, 519, 519, 546, 546, 546, 546, 608, 608, 608, 608]}}, "density_of_states": {"bin_width_cm-1": 40, "percent_of_modes": [6, 25, 25, 13, 3, 0, 7, 7, 0, 0, 0, 0, 1, 8, 1, 5]}, "mean_frequency_cm-1": 185, "mean_frequency_by_element_cm-1": {"Rb": 84, "Bi": 106, "O": 312}, "debye_temperature_of_the_mean_frequency_K": 355, "widest_gap_cm-1": 217, "branch_groups": [{"branches": 48, "range_cm-1": [0, 122], "kinetic_energy_percent": {"Rb": 72, "Bi": 22}}, {"branches": 12, "range_cm-1": [142, 172], "kinetic_energy_percent": {"O": 88, "Rb": 10}}, {"branches": 12, "range_cm-1": [253, 302], "kinetic_energy_percent": {"O": 95}}, {"branches": 4, "range_cm-1": [519, 529], "kinetic_energy_percent": {"O": 92}}, {"branches": 4, "range_cm-1": [538, 570], "kinetic_energy_percent": {"O": 93}}, {"branches": 4, "range_cm-1": [594, 609], "kinetic_energy_percent": {"O": 95}}], "zero_point_energy_meV_per_atom": 34.4, "vibrational_free_energy_meV_per_atom": {"50 K": 33, "100 K": 27, "200 K": 3, "298 K": -32, "600 K": -179, "1000 K": -433}, "vibrational_entropy_J_per_K_mol_atoms": {"50 K": 7.0, "100 K": 16.4, "200 K": 29.4, "298 K": 38.0, "600 K": 54.5, "1000 K": 67.0}, "isochoric_heat_capacity_J_per_K_mol_atoms": {"50 K": 10.5, "100 K": 16.4, "200 K": 20.8, "298 K": 22.6, "600 K": 24.2, "1000 K": 24.7}, "isochoric_specific_heat_at_298_K_J_per_g_K": 0.308, "mean_on_site_force_constant_N_per_m": {"Rb": 40, "Bi": 339, "O": 122}, "rms_displacement_along_one_axis_at_298_K_Å": {"Rb": 0.151, "Bi": 0.131, "O": 0.158}, "rms_displacement_along_one_axis_at_0_K_Å": {"Rb": 0.053, "Bi": 0.038, "O": 0.073}}, "structure": {"cell": {"a": 8.784}, "sites": [["Rb", "4a", 0.0238, 0.0238, 0.0238], ["Rb", "4a", 0.2856, 0.2856, 0.2856], ["Rb", "4a", 0.7906, 0.7906, 0.7906], ["Bi", "4a", 0.5161, 0.5161, 0.5161], ["O", "12b", 0.0042, 0.214, 0.4405]], "relaxed_in": "r²SCAN", "starting_structure": "a calculated one from the Materials Project"}, "ground_state": {"method": "r²SCAN", "program": "dft", "energy_above_hull_meV_per_atom": 0, "magnetic_order": "none"}, "notes_on_the_results": {"notes": ["The zone's boundary is listed only where a wave doubles the cell. The softest mode there has 47% of its kinetic energy on Rb and 45% on Bi, and moves the atoms mostly across the wavevector.", "The remaining notes are on the crystal's structure and ground state.", "Learned potentials relaxed some other structures of this formula and put them higher, and DFT didn't calculate them, so one may still be lower.", "Without spin–orbit coupling, a wide gap in r²SCAN of an oxide of Bi is typically within about 10% of the measured edge of absorption."]}, "run_times": {"this_property": ["r²SCAN single point (28 atoms, 16 k-points): 23 s on 4 vCPUs (AMD EPYC).", "r²SCAN single point, 63 runs: from 10 s (28 atoms, 16 k-points) to 46 s (56 atoms, 8 k-points) on 16 vCPUs (AMD EPYC), summing to 30 min.", "r²SCAN DFPT permittivity and Born charges with their ground state (28 atoms, 3×3×3 k-mesh, further k-points of its own for the field's response): 26 s on 16 vCPUs (AMD EPYC).", "phonopy, phonon spectrum and thermal properties from given force constants (28 atoms): 3 s on 4 vCPUs (AMD EPYC).", "phonopy, phonon density of states from given force constants (28 atoms): 2 s on 4 vCPUs (AMD EPYC).", "phonopy, phonon dispersion from given force constants (28 atoms): 2 s on 4 vCPUs (AMD EPYC).", "Together these used 8.0 vCPU-hours."]}}